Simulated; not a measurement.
{"formula": "La8IrAl2", "space_group": "C2/m", "property": "Mössbauer parameters", "of": {"nucleus": "193Ir"}, "method": {"name": "r²SCAN", "program": "dft", "known_error": "These runs use's own PAW data, which differ from the ground state's."}, "notes": ["Spin–orbit coupling is left out, which can move the gradients at and beside Ir. In our tests it moved some heavy elements' by next to nothing, and Bi's in Bi₂Se₃ by over half."], "structure": {"cell": {"a": 18.805, "b": 5.439, "c": 6.985, "beta": 109.63}, "sites": [["La", "4i", 0.0945, 0, 0.4116], ["La", "4i", 0.1516, 0, 0.9296], ["La", "4i", 0.2874, 0, 0.7446], ["La", "4i", 0.4923, 0, 0.2171], ["Ir", "2a", 0, 0, 0], ["Al", "4i", 0.3229, 0, 0.3074]], "relaxed_in": "r²SCAN", "starting_structure": "a calculated one from the Alexandria database"}, "values": {"sites": {"Ir": {"isomer_shift_mm_per_s": 2.57, "quadrupole_splitting_mm_per_s": 3.47, "Vzz_1e21_V_per_m2": 22.4, "asymmetry": 0.12, "Vzz_axis": "towards a neighbouring La"}}}, "ground_state": {"method": "r²SCAN", "program": "dft", "energy_above_hull_meV_per_atom": 31, "magnetic_order": "none"}, "notes_on_the_results": {"notes": ["The parameters are for atoms at rest. Velocities are for the γ ray of 73 keV. The splitting has the sign of eQVzz, for the ground level's tabulated quadrupole moment Q of +751 mb (Stone, IAEA, INDC(NDS)-0833, 2021).", "By Löwdin's projections in the DFT code, Ir's d orbitals hold 8.00 electrons, and dxy + dx²−y² − (dxz + dyz)/2 − dz² is +0.05, with z along the axis of Vzz. These counts move charge from anions to cations, so they compare only between sites with like neighbours, and to about 0.03 electron. A positive imbalance makes Vzz more positive, but uneven p orbitals, which aren't counted, often outweigh it.", "The isomer shift is against Ir metal, from the density at the nucleus by a straight line that is fitted to the measured shifts of 7 sites. So few sites make the known error itself unsure, and five of them are complex ions, which we calculated in salts of our own choice."]}, "run_times": {"this_property": ["r²SCAN single point with electric field gradients (11 atoms, 576 k-points): 2.6 min on 4 vCPUs (Intel Xeon).", "r²SCAN single point with electric field gradients on a coarser k-mesh as a check (11 atoms, 288 k-points): 73 s on 4 vCPUs (Intel Xeon).", "r²SCAN single point (11 atoms, 288 k-points): 23 s on 16 vCPUs (AMD EPYC).", "Together these used 21 vCPU-minutes."]}}